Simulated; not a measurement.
{"formula": "K3LiP2O7", "space_group": "C222_1", "property": "Seebeck coefficient against doping and temperature", "of": {"carriers": "holes"}, "method": {"name": "Boltzmann equation at a constant relaxation time, on HSE06's bands with spin–orbit coupling, as our own script fitted them to its levels and r²SCAN's", "program": "The DFT code and BoltzTraP2 26.3.1", "known_error": "In our only tests with gaps over 1 eV in r²SCAN, on three oxides and TiCoSb, whose gaps reach 2.2 eV, it fell short of all 14 measured coefficients, typically by a third. Our checks add no k-points between the lines that a note describes, so a value can occasionally be off by several times what they show, above all where many bands cross near an edge, as in a supercell."}, "notes": ["Each mass is that of one parabolic band with as many holes and the same conductivity or Seebeck coefficient.", "The values without an axis are for grains of all orientations side by side.", "While one sign of carrier conducts, the coefficient depends on how the relaxation time changes with energy, and not on its length. The second set of values has scattering in proportion to the density of states, which in doped crystals missed measurements by more, nearly always falling short, and sometimes had the wrong sign.", "Doping only moves the Fermi level in the static crystal's bands, which is crude at 10²¹ per cm³. Phonon drag and polarons are left out, and whether the crystal can be so doped or so heated isn't calculated.", "The remaining notes are on the crystal's structure and ground state.", "The gap in r²SCAN is typically 20 to 30% too narrow, by our tests."], "caution": "Some of these results are doubtful; see the notes after them.", "values": {"net_doping_per_cm3": [1e+18, 1e+19, 1e+20, 1e+21], "seebeck_coefficient_microvolt_per_K": {"300 K": [770, 571, 373, 176], "600 K": [822, 623, 425, 225], "900 K": [850, 651, 453, 253]}, "seebeck_coefficient_with_scattering_by_density_of_states_microvolt_per_K": {"300 K": [737, 539, 341, 149], "600 K": [802, 604, 406, 207], "900 K": [840, 641, 443, 244]}, "seebeck_coefficient_by_axis_microvolt_per_K": {"a": {"300 K": [763, 565, 366, 169], "600 K": [814, 615, 417, 217], "900 K": [845, 647, 448, 250]}, "b": {"300 K": [743, 544, 346, 145], "600 K": [799, 600, 402, 203], "900 K": [836, 638, 440, 241]}, "c": {"300 K": [779, 581, 382, null], "600 K": [null, null, null, null], "900 K": [null, null, null, null]}}, "conductivity_over_relaxation_time_1e18_per_ohm_m_s": {"300 K": [0.0021, 0.021, 0.21, 1.9], "600 K": [0.0012, 0.012, 0.12, 1.1], "900 K": [0.0008, 0.008, 0.08, 0.75]}, "conductivity_over_relaxation_time_by_axis_1e18_per_ohm_m_s": {"a": {"300 K": [0.0011, 0.011, 0.11, 0.97], "600 K": [0.00059, 0.0059, 0.059, 0.54], "900 K": [0.00039, 0.0039, 0.038, 0.36]}, "b": {"300 K": [0.0011, 0.011, 0.11, 0.93], "600 K": [0.00053, 0.0053, 0.052, 0.46], "900 K": [0.00032, 0.0032, 0.032, 0.3]}, "c": {"300 K": [0.0041, 0.041, 0.41, null], "600 K": [null, null, null, null], "900 K": [null, null, null, null]}}, "fermi_level_below_the_valence_band_top_eV": {"300 K": [-0.18, -0.12, -0.06, 0.0], "600 K": [-0.42, -0.3, -0.18, -0.05], "900 K": [-0.67, -0.49, -0.31, -0.13]}, "conductivity_mass_in_electron_masses": {"300 K": [13, 13, 13, 15], "600 K": [23, 23, 24, 26], "900 K": [35, 35, 35, 37]}, "seebeck_mass_in_electron_masses": {"300 K": [8.5, 8.5, 8.4, 7.8], "600 K": [6.3, 6.3, 6.3, 6.0], "900 K": [5.3, 5.3, 5.2, 5.0]}, "highest_power_factor_over_relaxation_time_1e10_W_per_m_K2_s": {"300 K": 5.8, "600 K": 5.6, "900 K": 4.8}, "doping_at_that_power_factor_per_cm3": {"300 K": 9e+20, "600 K": 1e+21, "900 K": 1e+21}, "seebeck_coefficient_at_that_power_factor_microvolt_per_K": {"300 K": 189, "600 K": 225, "900 K": 253}, "gap_of_these_bands_eV": 6.88}, "structure": {"cell": {"a": 6.051, "b": 9.304, "c": 13.319}, "sites": [["K", "4a", 0.1345, 0, 0], ["K", "8c", 0.1201, 0.3437, 0.1234], ["Li", "4b", 0, 0.9892, 0.25], ["P", "8c", 0.134, 0.3078, 0.8447], ["O", "4b", 0, 0.6223, 0.25], ["O", "8c", 0.0192, 0.3235, 0.5659], ["O", "8c", 0.1577, 0.1001, 0.3523], ["O", "8c", 0.1865, 0.1521, 0.8187]], "relaxed_in": "r²SCAN", "starting_structure": "a calculated one from the Materials Project"}, "ground_state": {"method": "r²SCAN", "program": "dft", "energy_above_hull_meV_per_atom": 0, "magnetic_order": "none"}, "notes_on_the_results": {"notes": ["The holes are so heavy that they may hop rather than move in bands, which the calculation assumes.", "The bands are r²SCAN's, corrected by a fit to HSE06's own levels at 36 k-points. Near the edges the fit misses a point that is left out of it by about 1 meV, on average.", "The bands have a gap of 6.88 eV, against a gap of 5.79 eV in r²SCAN with spin–orbit coupling.", "The sums count the calculated bands' states within 1.2 eV of the band edges, with BoltzTraP2's limit on the Fermi function's argument (fd._FD_XMAX) set to 60. For the second set, our script finds the mean squared velocity at each energy in bins of 0.005 meV, on up to eight randomly shifted k-meshes.", "BoltzTraP2 interpolated the bands from 405 k-points that symmetry leaves distinct, and misses further points near the edges by about 1 meV. The crystal's lattice planes lie up to 13.3 Å apart, so each k-point near a band edge was put on a line of 16 across the zone, at right angles to those planes. As a check, the sums were repeated with lines of half as many, and with a Fourier series that is smoother from one line to the next, each time with other random shifts. That changes the given tables of Seebeck coefficients and conductivities by 5% or less, with a coefficient's size taken as at least 86 μV/K and at most 500. Any that it changes by over 5%, or doesn't give, is null, as is an axis's coefficient wherever its conductivity is. So is any mass or power factor that rests on one, or itself changes by over 10%, or whose best doping isn't settled.", "The highest power factor is sought among the dopings of 10¹⁷ to 10²¹ per cm³ that give the coefficient the carriers' own sign, and leave the Fermi level within 0.5 eV of the gap. At 600 and 900 K it is still rising at one of those limits."]}, "run_times": {"this_property": ["r²SCAN+SOC single point with band energies, 4 runs (26 atoms, 24 k-points): from 19 s (bands at 6 k-points) to 84 s (bands at 65 k-points) on 16 vCPUs (AMD EPYC), summing to 3.4 min.", "Gaussian-process model of a hybrid's correction to the bands, 3 runs: 1 to 2 s each on 4 vCPUs (Intel Xeon), summing to 5 s.", "HSE06+SOC single point with band energies, 3 runs (26 atoms, 12 k-points, light settings): from 1.8 min to 3.4 min (both of those: bands at 9 k-points) on 32 vCPUs, summing to 7.5 min.", "r²SCAN+SOC single point with band energies, 4 runs (26 atoms, 24 k-points): from 3.0 min (bands at 76 k-points) to 4.5 min (bands at 77 k-points) on 16 vCPUs (Intel Xeon), summing to 15 min.", "BoltzTraP2, band interpolation and Boltzmann transport, 3 runs (26 atoms, 28 bands): from 41 s (217 irreducible k-points) to 49 s (405 irreducible k-points) on 4 vCPUs (AMD EPYC), summing to 2.3 min.", "Together these used 9.1 vCPU-hours."]}}